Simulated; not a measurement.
{"series": "on several surfaces: Si(OEt)₄ binds at X–H and loses OEt as EtOH", "what_changes": "the surface", "about": "These values are gathered from the members' own records, and the series may have further members that aren't given here. A pair of members is compared in the methods that have both. The methods disagree on it if two put it in opposite orders, each by more than any stated margin, and it's otherwise too close to tell if one is within that margin. Signs are counted likewise. A percentage is null where the mean size is within the margin. Agreement between methods doesn't show that they're right.", "quantities": [{"quantity": "the barrier from the lowest earlier minimum on the surface to the saddle, in eV", "methods_and_checks": [{"for": ["Si(100)-(2×1), with one H on each dimer atom"], "about": "Plane-wave PAW DFT on slabs in the DFT code, with no zero-point terms. A learned potential proposed the structures, r²SCAN+rVV10 converged them, and any other method is a single point on those. This sort of step hasn't been checked against measurements. Where 17 of our saddles' energies from the gas were set against experiments, mostly for small molecules on silicon and metals, r²SCAN+rVV10 was off by 0.38 eV on average (70% of their mean size), and too low in 16. On the same structures the error was 0.30 eV (55%) in rev-vdW-DF2, 0.28 eV (51%) in RPBE. RPBE has no dispersion term, so can put a state that dispersion binds, as it does a large adsorbed molecule, far too high. The methods' agreement is therefore also counted without it."}, {"for": ["amorphous InGaZnO₄ with 6.9 OH per nm²", "amorphous SiO₂ with 4.1 OH per nm²", "hydroxylated monoclinic HfO₂(-111), with 2.3 terminal OH and 2.3 bridging OH per nm²", "hydroxylated α-Al₂O₃(0001), with 15.3 bridging OH per nm²", "α-cristobalite SiO₂(101) with 4.9 single silanols per nm²", "β-Si₃N₄(0001) with 6.0 NH₂ and 6.0 NH per nm²"], "about": "Plane-wave PAW DFT on slabs in the DFT code, with no zero-point terms. A learned potential proposed the structures, r²SCAN+rVV10 converged them, and any other method is a single point on those. This sort of step missed our check against measurements. Against 4 measured apparent activation energies, of silanes with silica's OH and of water with Al–CH₃, with zero-point terms added, r²SCAN+rVV10 was off by 0.27 eV on average (31% of their mean size), and too low in 2. On the same structures the error was 0.26 eV (30%) in HSE06-D3(BJ), 0.28 eV (33%) in rev-vdW-DF2, 0.48 eV (56%) in RPBE. Of 5 differences over 0.3 eV between those cases, r²SCAN+rVV10 had the right sign in 3, and was off by 0.45 eV (55%) on average. One reference was measured in supercritical CO₂, and one is our slope through two measured rates. No barrier of a metal precursor, or on a nitride, was checked. As a rough test of energies, one molecule's ligand exchanges in r²SCAN+rVV10 released this share of a whole cycle's measured heat, which includes the film's condensation: 72% for Al₂O₃. RPBE has no dispersion term, so can put a state that dispersion binds, as it does a large adsorbed molecule, far too high. The methods' agreement is therefore also counted without it."}], "members": [{"member": "Si(100)-(2×1), with one H on each dimer atom", "note": "Its own record lists a doubt.", "r²SCAN+rVV10": 2.03, "HSE06-D3(BJ)": 1.91, "rev-vdW-DF2": 1.94, "RPBE": 2.35, "ωB97M-V": 2.13}, {"member": "amorphous InGaZnO₄ with 6.9 OH per nm²", "note": "Its own record lists a doubt. It lies at whichever site of one amorphous patch its own search chose, so a difference from another member can be that of their sites.", "r²SCAN+rVV10": 1.14, "HSE06-D3(BJ)": 1.11, "rev-vdW-DF2": 0.99, "RPBE": 0.85, "ωB97M-V": 1.31}, {"member": "amorphous SiO₂ with 4.1 OH per nm²", "note": "It lies at whichever site of one amorphous patch its own search chose, so a difference from another member can be that of their sites.", "r²SCAN+rVV10": 1.36, "HSE06-D3(BJ)": 1.51, "rev-vdW-DF2": 1.39, "RPBE": 1.5, "ωB97M-V": 1.47}, {"member": "hydroxylated monoclinic HfO₂(-111), with 2.3 terminal OH and 2.3 bridging OH per nm²", "note": "Its own record lists a doubt. Its largest rise ends at a product far above its lowest.", "r²SCAN+rVV10": 0.63, "HSE06-D3(BJ)": 0.67, "rev-vdW-DF2": 0.56, "RPBE": 0.56, "ωB97M-V": 0.69}, {"member": "hydroxylated α-Al₂O₃(0001), with 15.3 bridging OH per nm²", "note": "Its own record lists a doubt.", "r²SCAN+rVV10": 0.88, "HSE06-D3(BJ)": 0.94, "rev-vdW-DF2": 0.86, "RPBE": 1.66, "ωB97M-V": 0.89}, {"member": "α-cristobalite SiO₂(101) with 4.9 single silanols per nm²", "r²SCAN+rVV10": 1.29, "HSE06-D3(BJ)": 1.36, "rev-vdW-DF2": 1.25, "RPBE": 1.54, "ωB97M-V": 1.35}, {"member": "β-Si₃N₄(0001) with 6.0 NH₂ and 6.0 NH per nm²", "note": "Its own record lists a doubt.", "r²SCAN+rVV10": 1.21, "HSE06-D3(BJ)": 1.25, "rev-vdW-DF2": 1.18, "RPBE": 1.87, "ωB97M-V": 1.29}], "agreement": {"margin": 0.03, "all methods but RPBE": {"on_each_member's_sign": {"agree": 7, "disagree": 0}, "on_each_pair's_order": {"agree": 20, "disagree": 0, "too_close_to_tell": 1}}, "all methods": {"on_each_member's_sign": {"agree": 7, "disagree": 0}, "on_each_pair's_order": {"agree": 14, "disagree": 6, "too_close_to_tell": 1}}, "HSE06-D3(BJ) against r²SCAN+rVV10": {"on_each_member's_sign": {"agree": 7, "disagree": 0}, "on_each_pair's_order": {"agree": 21, "disagree": 0}, "mean_difference": 0.03, "mean_absolute_difference_as_percent_of_the_mean_size": 6.0, "mean_absolute_difference_in_changes_between_members_as_percent_of_their_mean_size": 19.4}, "rev-vdW-DF2 against r²SCAN+rVV10": {"on_each_member's_sign": {"agree": 7, "disagree": 0}, "on_each_pair's_order": {"agree": 21, "disagree": 0}, "mean_difference": -0.0529, "mean_absolute_difference_as_percent_of_the_mean_size": 5.0, "mean_absolute_difference_in_changes_between_members_as_percent_of_their_mean_size": 13.6}, "ωB97M-V against r²SCAN+rVV10": {"on_each_member's_sign": {"agree": 7, "disagree": 0}, "on_each_pair's_order": {"agree": 20, "disagree": 0, "too_close_to_tell": 1}, "mean_difference": 0.0843, "mean_absolute_difference_as_percent_of_the_mean_size": 6.9, "mean_absolute_difference_in_changes_between_members_as_percent_of_their_mean_size": 11.7}, "RPBE against r²SCAN+rVV10": {"on_each_member's_sign": {"agree": 7, "disagree": 0}, "on_each_pair's_order": {"agree": 15, "disagree": 6}, "mean_difference": 0.256, "mean_absolute_difference_as_percent_of_the_mean_size": 29.4, "mean_absolute_difference_in_changes_between_members_as_percent_of_their_mean_size": 91.3}}}, {"quantity": "the largest rise on the whole way from the reactants to the products, any desorption included, in eV", "methods_and_checks": [{"for": ["Si(100)-(2×1), with one H on each dimer atom"], "about": "Plane-wave PAW DFT on slabs in the DFT code, with no zero-point terms. A learned potential proposed the structures, r²SCAN+rVV10 converged them, and any other method is a single point on those. This sort of step hasn't been checked against measurements. Where 17 of our saddles' energies from the gas were set against experiments, mostly for small molecules on silicon and metals, r²SCAN+rVV10 was off by 0.38 eV on average (70% of their mean size), and too low in 16. On the same structures the error was 0.30 eV (55%) in rev-vdW-DF2, 0.28 eV (51%) in RPBE. RPBE has no dispersion term, so can put a state that dispersion binds, as it does a large adsorbed molecule, far too high. The methods' agreement is therefore also counted without it."}, {"for": ["amorphous InGaZnO₄ with 6.9 OH per nm²", "amorphous SiO₂ with 4.1 OH per nm²", "hydroxylated monoclinic HfO₂(-111), with 2.3 terminal OH and 2.3 bridging OH per nm²", "hydroxylated α-Al₂O₃(0001), with 15.3 bridging OH per nm²", "α-cristobalite SiO₂(101) with 4.9 single silanols per nm²", "β-Si₃N₄(0001) with 6.0 NH₂ and 6.0 NH per nm²"], "about": "Plane-wave PAW DFT on slabs in the DFT code, with no zero-point terms. A learned potential proposed the structures, r²SCAN+rVV10 converged them, and any other method is a single point on those. This sort of step missed our check against measurements. Against 4 measured apparent activation energies, of silanes with silica's OH and of water with Al–CH₃, with zero-point terms added, r²SCAN+rVV10 was off by 0.27 eV on average (31% of their mean size), and too low in 2. On the same structures the error was 0.26 eV (30%) in HSE06-D3(BJ), 0.28 eV (33%) in rev-vdW-DF2, 0.48 eV (56%) in RPBE. Of 5 differences over 0.3 eV between those cases, r²SCAN+rVV10 had the right sign in 3, and was off by 0.45 eV (55%) on average. One reference was measured in supercritical CO₂, and one is our slope through two measured rates. No barrier of a metal precursor, or on a nitride, was checked. As a rough test of energies, one molecule's ligand exchanges in r²SCAN+rVV10 released this share of a whole cycle's measured heat, which includes the film's condensation: 72% for Al₂O₃. RPBE has no dispersion term, so can put a state that dispersion binds, as it does a large adsorbed molecule, far too high. The methods' agreement is therefore also counted without it."}], "members": [{"member": "Si(100)-(2×1), with one H on each dimer atom", "note": "Its own record lists a doubt.", "r²SCAN+rVV10": 2.03, "HSE06-D3(BJ)": 1.91, "rev-vdW-DF2": 1.94, "RPBE": 2.73, "ωB97M-V": 2.13}, {"member": "amorphous InGaZnO₄ with 6.9 OH per nm²", "note": "Its own record lists a doubt. It lies at whichever site of one amorphous patch its own search chose, so a difference from another member can be that of their sites.", "r²SCAN+rVV10": 1.14, "HSE06-D3(BJ)": 1.11, "rev-vdW-DF2": 0.99, "RPBE": 1.49, "ωB97M-V": 1.31}, {"member": "amorphous SiO₂ with 4.1 OH per nm²", "note": "It lies at whichever site of one amorphous patch its own search chose, so a difference from another member can be that of their sites.", "r²SCAN+rVV10": 1.36, "HSE06-D3(BJ)": 1.51, "rev-vdW-DF2": 1.39, "RPBE": 1.5, "ωB97M-V": 1.47}, {"member": "hydroxylated monoclinic HfO₂(-111), with 2.3 terminal OH and 2.3 bridging OH per nm²", "note": "Its own record lists a doubt. Its largest rise ends at a product far above its lowest.", "r²SCAN+rVV10": 0.94, "HSE06-D3(BJ)": 0.9, "rev-vdW-DF2": 0.77, "RPBE": 1.23, "ωB97M-V": 0.97}, {"member": "hydroxylated α-Al₂O₃(0001), with 15.3 bridging OH per nm²", "note": "Its own record lists a doubt.", "r²SCAN+rVV10": 0.88, "HSE06-D3(BJ)": 0.94, "rev-vdW-DF2": 0.86, "RPBE": 2.02, "ωB97M-V": 0.89}, {"member": "α-cristobalite SiO₂(101) with 4.9 single silanols per nm²", "r²SCAN+rVV10": 1.29, "HSE06-D3(BJ)": 1.36, "rev-vdW-DF2": 1.25, "RPBE": 1.54, "ωB97M-V": 1.35}, {"member": "β-Si₃N₄(0001) with 6.0 NH₂ and 6.0 NH per nm²", "note": "Its own record lists a doubt.", "r²SCAN+rVV10": 1.21, "HSE06-D3(BJ)": 1.25, "rev-vdW-DF2": 1.18, "RPBE": 2.16, "ωB97M-V": 1.29}], "agreement": {"margin": 0.03, "all methods but RPBE": {"on_each_member's_sign": {"agree": 7, "disagree": 0}, "on_each_pair's_order": {"agree": 19, "disagree": 1, "too_close_to_tell": 1}}, "all methods": {"on_each_member's_sign": {"agree": 7, "disagree": 0}, "on_each_pair's_order": {"agree": 12, "disagree": 7, "too_close_to_tell": 2}}, "HSE06-D3(BJ) against r²SCAN+rVV10": {"on_each_member's_sign": {"agree": 7, "disagree": 0}, "on_each_pair's_order": {"agree": 20, "disagree": 1}, "mean_difference": 0.0186, "mean_absolute_difference_as_percent_of_the_mean_size": 5.8, "mean_absolute_difference_in_changes_between_members_as_percent_of_their_mean_size": 25.2}, "rev-vdW-DF2 against r²SCAN+rVV10": {"on_each_member's_sign": {"agree": 7, "disagree": 0}, "on_each_pair's_order": {"agree": 20, "disagree": 1}, "mean_difference": -0.0671, "mean_absolute_difference_as_percent_of_the_mean_size": 6.0, "mean_absolute_difference_in_changes_between_members_as_percent_of_their_mean_size": 20.7}, "ωB97M-V against r²SCAN+rVV10": {"on_each_member's_sign": {"agree": 7, "disagree": 0}, "on_each_pair's_order": {"agree": 20, "disagree": 0, "too_close_to_tell": 1}, "mean_difference": 0.08, "mean_absolute_difference_as_percent_of_the_mean_size": 6.3, "mean_absolute_difference_in_changes_between_members_as_percent_of_their_mean_size": 15.3}, "RPBE against r²SCAN+rVV10": {"on_each_member's_sign": {"agree": 7, "disagree": 0}, "on_each_pair's_order": {"agree": 13, "disagree": 7, "too_close_to_tell": 1}, "mean_difference": 0.546, "mean_absolute_difference_as_percent_of_the_mean_size": 43.2, "mean_absolute_difference_in_changes_between_members_as_percent_of_their_mean_size": 108.3}}}, {"quantity": "the saddle's energy from the gas, in eV", "methods_and_checks": [{"for": ["Si(100)-(2×1), with one H on each dimer atom"], "about": "Plane-wave PAW DFT on slabs in the DFT code, with no zero-point terms. A learned potential proposed the structures, r²SCAN+rVV10 converged them, and any other method is a single point on those. This sort of step hasn't been checked against measurements. Where 17 of our saddles' energies from the gas were set against experiments, mostly for small molecules on silicon and metals, r²SCAN+rVV10 was off by 0.38 eV on average (70% of their mean size), and too low in 16. On the same structures the error was 0.30 eV (55%) in rev-vdW-DF2, 0.28 eV (51%) in RPBE. RPBE has no dispersion term, so can put a state that dispersion binds, as it does a large adsorbed molecule, far too high. The methods' agreement is therefore also counted without it."}, {"for": ["amorphous InGaZnO₄ with 6.9 OH per nm²", "amorphous SiO₂ with 4.1 OH per nm²", "hydroxylated monoclinic HfO₂(-111), with 2.3 terminal OH and 2.3 bridging OH per nm²", "hydroxylated α-Al₂O₃(0001), with 15.3 bridging OH per nm²", "α-cristobalite SiO₂(101) with 4.9 single silanols per nm²", "β-Si₃N₄(0001) with 6.0 NH₂ and 6.0 NH per nm²"], "about": "Plane-wave PAW DFT on slabs in the DFT code, with no zero-point terms. A learned potential proposed the structures, r²SCAN+rVV10 converged them, and any other method is a single point on those. This sort of step missed our check against measurements. Against 4 measured apparent activation energies, of silanes with silica's OH and of water with Al–CH₃, with zero-point terms added, r²SCAN+rVV10 was off by 0.27 eV on average (31% of their mean size), and too low in 2. On the same structures the error was 0.26 eV (30%) in HSE06-D3(BJ), 0.28 eV (33%) in rev-vdW-DF2, 0.48 eV (56%) in RPBE. Of 5 differences over 0.3 eV between those cases, r²SCAN+rVV10 had the right sign in 3, and was off by 0.45 eV (55%) on average. One reference was measured in supercritical CO₂, and one is our slope through two measured rates. No barrier of a metal precursor, or on a nitride, was checked. As a rough test of energies, one molecule's ligand exchanges in r²SCAN+rVV10 released this share of a whole cycle's measured heat, which includes the film's condensation: 72% for Al₂O₃. RPBE has no dispersion term, so can put a state that dispersion binds, as it does a large adsorbed molecule, far too high. The methods' agreement is therefore also counted without it."}], "members": [{"member": "Si(100)-(2×1), with one H on each dimer atom", "note": "Its own record lists a doubt.", "r²SCAN+rVV10": 1.48, "HSE06-D3(BJ)": 1.2, "rev-vdW-DF2": 1.38, "RPBE": 2.73, "ωB97M-V": 1.45}, {"member": "amorphous InGaZnO₄ with 6.9 OH per nm²", "note": "Its own record lists a doubt. It lies at whichever site of one amorphous patch its own search chose, so a difference from another member can be that of their sites.", "r²SCAN+rVV10": -0.62, "HSE06-D3(BJ)": -0.56, "rev-vdW-DF2": -0.43, "RPBE": 1.49, "ωB97M-V": -0.53}, {"member": "amorphous SiO₂ with 4.1 OH per nm²", "note": "It lies at whichever site of one amorphous patch its own search chose, so a difference from another member can be that of their sites.", "r²SCAN+rVV10": -0.15, "HSE06-D3(BJ)": -0.11, "rev-vdW-DF2": -0.05, "RPBE": 1.49, "ωB97M-V": -0.08}, {"member": "hydroxylated monoclinic HfO₂(-111), with 2.3 terminal OH and 2.3 bridging OH per nm²", "note": "Its own record lists a doubt. Its largest rise ends at a product far above its lowest.", "r²SCAN+rVV10": -1.98, "HSE06-D3(BJ)": -2.0, "rev-vdW-DF2": -1.49, "RPBE": 1.23, "ωB97M-V": -2.04}, {"member": "hydroxylated α-Al₂O₃(0001), with 15.3 bridging OH per nm²", "note": "Its own record lists a doubt.", "r²SCAN+rVV10": -0.19, "HSE06-D3(BJ)": -0.23, "rev-vdW-DF2": -0.09, "RPBE": 2.02, "ωB97M-V": -0.25}, {"member": "α-cristobalite SiO₂(101) with 4.9 single silanols per nm²", "r²SCAN+rVV10": -0.02, "HSE06-D3(BJ)": 0.0, "rev-vdW-DF2": 0.06, "RPBE": 1.56, "ωB97M-V": 0.02}, {"member": "β-Si₃N₄(0001) with 6.0 NH₂ and 6.0 NH per nm²", "note": "Its own record lists a doubt.", "r²SCAN+rVV10": 0.36, "HSE06-D3(BJ)": 0.36, "rev-vdW-DF2": 0.44, "RPBE": 2.16, "ωB97M-V": 0.4}], "agreement": {"margin": 0.03, "all methods but RPBE": {"on_each_member's_sign": {"agree": 6, "disagree": 0, "too_close_to_tell": 1}, "on_each_pair's_order": {"agree": 21, "disagree": 0}}, "all methods": {"on_each_member's_sign": {"agree": 2, "disagree": 4, "too_close_to_tell": 1}, "on_each_pair's_order": {"agree": 18, "disagree": 2, "too_close_to_tell": 1}}, "HSE06-D3(BJ) against r²SCAN+rVV10": {"on_each_member's_sign": {"agree": 6, "disagree": 0, "too_close_to_tell": 1}, "on_each_pair's_order": {"agree": 21, "disagree": 0}, "mean_difference": -0.0314, "mean_absolute_difference_as_percent_of_the_mean_size": 9.6, "mean_absolute_difference_in_changes_between_members_as_percent_of_their_mean_size": 9.8}, "rev-vdW-DF2 against r²SCAN+rVV10": {"on_each_member's_sign": {"agree": 6, "disagree": 0, "too_close_to_tell": 1}, "on_each_pair's_order": {"agree": 21, "disagree": 0}, "mean_difference": 0.134, "mean_absolute_difference_as_percent_of_the_mean_size": 23.8, "mean_absolute_difference_in_changes_between_members_as_percent_of_their_mean_size": 16.1}, "ωB97M-V against r²SCAN+rVV10": {"on_each_member's_sign": {"agree": 6, "disagree": 0, "too_close_to_tell": 1}, "on_each_pair's_order": {"agree": 21, "disagree": 0}, "mean_difference": 0.0129, "mean_absolute_difference_as_percent_of_the_mean_size": 8.1, "mean_absolute_difference_in_changes_between_members_as_percent_of_their_mean_size": 6.2}, "RPBE against r²SCAN+rVV10": {"on_each_member's_sign": {"agree": 2, "disagree": 4, "too_close_to_tell": 1}, "on_each_pair's_order": {"agree": 18, "disagree": 2, "too_close_to_tell": 1}, "mean_difference": 1.97, "mean_absolute_difference_as_percent_of_the_mean_size": 287.5, "mean_absolute_difference_in_changes_between_members_as_percent_of_their_mean_size": 60.8}}}, {"quantity": "the adsorption energy, in eV", "methods_and_checks": [{"for": ["Si(100)-(2×1), with one H on each dimer atom"], "about": "Plane-wave PAW DFT on slabs in the DFT code, with no zero-point terms. A learned potential proposed the structures, r²SCAN+rVV10 converged them, and any other method is a single point on those. This sort of step hasn't been checked against measurements. Where 17 of our saddles' energies from the gas were set against experiments, mostly for small molecules on silicon and metals, r²SCAN+rVV10 was off by 0.38 eV on average (70% of their mean size), and too low in 16. On the same structures the error was 0.30 eV (55%) in rev-vdW-DF2, 0.28 eV (51%) in RPBE. RPBE has no dispersion term, so can put a state that dispersion binds, as it does a large adsorbed molecule, far too high. The methods' agreement is therefore also counted without it."}, {"for": ["amorphous InGaZnO₄ with 6.9 OH per nm²", "amorphous SiO₂ with 4.1 OH per nm²", "hydroxylated monoclinic HfO₂(-111), with 2.3 terminal OH and 2.3 bridging OH per nm²", "hydroxylated α-Al₂O₃(0001), with 15.3 bridging OH per nm²", "α-cristobalite SiO₂(101) with 4.9 single silanols per nm²", "β-Si₃N₄(0001) with 6.0 NH₂ and 6.0 NH per nm²"], "about": "Plane-wave PAW DFT on slabs in the DFT code, with no zero-point terms. A learned potential proposed the structures, r²SCAN+rVV10 converged them, and any other method is a single point on those. This sort of step missed our check against measurements. Against 4 measured apparent activation energies, of silanes with silica's OH and of water with Al–CH₃, with zero-point terms added, r²SCAN+rVV10 was off by 0.27 eV on average (31% of their mean size), and too low in 2. On the same structures the error was 0.26 eV (30%) in HSE06-D3(BJ), 0.28 eV (33%) in rev-vdW-DF2, 0.48 eV (56%) in RPBE. Of 5 differences over 0.3 eV between those cases, r²SCAN+rVV10 had the right sign in 3, and was off by 0.45 eV (55%) on average. One reference was measured in supercritical CO₂, and one is our slope through two measured rates. No barrier of a metal precursor, or on a nitride, was checked. As a rough test of energies, one molecule's ligand exchanges in r²SCAN+rVV10 released this share of a whole cycle's measured heat, which includes the film's condensation: 72% for Al₂O₃. RPBE has no dispersion term, so can put a state that dispersion binds, as it does a large adsorbed molecule, far too high. The methods' agreement is therefore also counted without it."}], "members": [{"member": "Si(100)-(2×1), with one H on each dimer atom", "note": "Its own record lists a doubt.", "r²SCAN+rVV10": -0.56, "HSE06-D3(BJ)": -0.71, "rev-vdW-DF2": -0.56, "RPBE": 0.39, "ωB97M-V": -0.69}, {"member": "amorphous InGaZnO₄ with 6.9 OH per nm²", "note": "Its own record lists a doubt. In its adsorbed state a bond of the surface's own has already changed. It lies at whichever site of one amorphous patch its own search chose, so a difference from another member can be that of their sites.", "r²SCAN+rVV10": -1.76, "HSE06-D3(BJ)": -1.66, "rev-vdW-DF2": -1.41, "RPBE": 0.68, "ωB97M-V": -1.84}, {"member": "amorphous SiO₂ with 4.1 OH per nm²", "note": "It lies at whichever site of one amorphous patch its own search chose, so a difference from another member can be that of their sites.", "r²SCAN+rVV10": -1.52, "HSE06-D3(BJ)": -1.62, "rev-vdW-DF2": -1.44, "RPBE": -0.01, "ωB97M-V": -1.55}, {"member": "hydroxylated monoclinic HfO₂(-111), with 2.3 terminal OH and 2.3 bridging OH per nm²", "note": "Its own record lists a doubt. Its largest rise ends at a product far above its lowest.", "r²SCAN+rVV10": -2.61, "HSE06-D3(BJ)": -2.67, "rev-vdW-DF2": -2.06, "RPBE": 0.66, "ωB97M-V": -2.72}, {"member": "hydroxylated α-Al₂O₃(0001), with 15.3 bridging OH per nm²", "note": "Its own record lists a doubt.", "r²SCAN+rVV10": -1.07, "HSE06-D3(BJ)": -1.17, "rev-vdW-DF2": -0.95, "RPBE": 0.36, "ωB97M-V": -1.14}, {"member": "α-cristobalite SiO₂(101) with 4.9 single silanols per nm²", "r²SCAN+rVV10": -1.31, "HSE06-D3(BJ)": -1.36, "rev-vdW-DF2": -1.2, "RPBE": 0.02, "ωB97M-V": -1.33}, {"member": "β-Si₃N₄(0001) with 6.0 NH₂ and 6.0 NH per nm²", "note": "Its own record lists a doubt.", "r²SCAN+rVV10": -0.85, "HSE06-D3(BJ)": -0.89, "rev-vdW-DF2": -0.74, "RPBE": 0.29, "ωB97M-V": -0.89}], "agreement": {"margin": 0.03, "all methods but RPBE": {"on_each_member's_sign": {"agree": 7, "disagree": 0}, "on_each_pair's_order": {"agree": 20, "disagree": 0, "too_close_to_tell": 1}}, "all methods": {"on_each_member's_sign": {"agree": 0, "disagree": 5, "too_close_to_tell": 2}, "on_each_pair's_order": {"agree": 7, "disagree": 11, "too_close_to_tell": 3}}, "HSE06-D3(BJ) against r²SCAN+rVV10": {"on_each_member's_sign": {"agree": 7, "disagree": 0}, "on_each_pair's_order": {"agree": 21, "disagree": 0}, "mean_difference": -0.0571, "mean_absolute_difference_as_percent_of_the_mean_size": 6.2, "mean_absolute_difference_in_changes_between_members_as_percent_of_their_mean_size": 10.9}, "rev-vdW-DF2 against r²SCAN+rVV10": {"on_each_member's_sign": {"agree": 7, "disagree": 0}, "on_each_pair's_order": {"agree": 20, "disagree": 0, "too_close_to_tell": 1}, "mean_difference": 0.189, "mean_absolute_difference_as_percent_of_the_mean_size": 13.6, "mean_absolute_difference_in_changes_between_members_as_percent_of_their_mean_size": 26.1}, "ωB97M-V against r²SCAN+rVV10": {"on_each_member's_sign": {"agree": 7, "disagree": 0}, "on_each_pair's_order": {"agree": 21, "disagree": 0}, "mean_difference": -0.0686, "mean_absolute_difference_as_percent_of_the_mean_size": 5.0, "mean_absolute_difference_in_changes_between_members_as_percent_of_their_mean_size": 6.3}, "RPBE against r²SCAN+rVV10": {"on_each_member's_sign": {"agree": 0, "disagree": 5, "too_close_to_tell": 2}, "on_each_pair's_order": {"agree": 7, "disagree": 11, "too_close_to_tell": 3}, "mean_difference": 1.72, "mean_absolute_difference_as_percent_of_the_mean_size": 124.7, "mean_absolute_difference_in_changes_between_members_as_percent_of_their_mean_size": 115.7}}}, {"quantity": "the reaction energy, in eV", "methods_and_checks": [{"for": ["Si(100)-(2×1), with one H on each dimer atom"], "about": "Plane-wave PAW DFT on slabs in the DFT code, with no zero-point terms. A learned potential proposed the structures, r²SCAN+rVV10 converged them, and any other method is a single point on those. This sort of step hasn't been checked against measurements. Where 17 of our saddles' energies from the gas were set against experiments, mostly for small molecules on silicon and metals, r²SCAN+rVV10 was off by 0.38 eV on average (70% of their mean size), and too low in 16. On the same structures the error was 0.30 eV (55%) in rev-vdW-DF2, 0.28 eV (51%) in RPBE. RPBE has no dispersion term, so can put a state that dispersion binds, as it does a large adsorbed molecule, far too high. The methods' agreement is therefore also counted without it."}, {"for": ["amorphous InGaZnO₄ with 6.9 OH per nm²", "amorphous SiO₂ with 4.1 OH per nm²", "hydroxylated monoclinic HfO₂(-111), with 2.3 terminal OH and 2.3 bridging OH per nm²", "hydroxylated α-Al₂O₃(0001), with 15.3 bridging OH per nm²", "α-cristobalite SiO₂(101) with 4.9 single silanols per nm²", "β-Si₃N₄(0001) with 6.0 NH₂ and 6.0 NH per nm²"], "about": "Plane-wave PAW DFT on slabs in the DFT code, with no zero-point terms. A learned potential proposed the structures, r²SCAN+rVV10 converged them, and any other method is a single point on those. This sort of step missed our check against measurements. Against 4 measured apparent activation energies, of silanes with silica's OH and of water with Al–CH₃, with zero-point terms added, r²SCAN+rVV10 was off by 0.27 eV on average (31% of their mean size), and too low in 2. On the same structures the error was 0.26 eV (30%) in HSE06-D3(BJ), 0.28 eV (33%) in rev-vdW-DF2, 0.48 eV (56%) in RPBE. Of 5 differences over 0.3 eV between those cases, r²SCAN+rVV10 had the right sign in 3, and was off by 0.45 eV (55%) on average. One reference was measured in supercritical CO₂, and one is our slope through two measured rates. No barrier of a metal precursor, or on a nitride, was checked. As a rough test of energies, one molecule's ligand exchanges in r²SCAN+rVV10 released this share of a whole cycle's measured heat, which includes the film's condensation: 72% for Al₂O₃. RPBE has no dispersion term, so can put a state that dispersion binds, as it does a large adsorbed molecule, far too high. The methods' agreement is therefore also counted without it."}], "members": [{"member": "Si(100)-(2×1), with one H on each dimer atom", "note": "Its own record lists a doubt.", "r²SCAN+rVV10": 0.66, "HSE06-D3(BJ)": 0.33, "rev-vdW-DF2": 0.51, "RPBE": 1.18, "ωB97M-V": 0.58}, {"member": "amorphous InGaZnO₄ with 6.9 OH per nm²", "note": "Its own record lists a doubt. It lies at whichever site of one amorphous patch its own search chose, so a difference from another member can be that of their sites.", "r²SCAN+rVV10": -1.16, "HSE06-D3(BJ)": -1.28, "rev-vdW-DF2": -1.03, "RPBE": -0.08, "ωB97M-V": -1.19}, {"member": "amorphous SiO₂ with 4.1 OH per nm²", "note": "In RPBE another of its products lies lower. It lies at whichever site of one amorphous patch its own search chose, so a difference from another member can be that of their sites.", "r²SCAN+rVV10": -1.05, "HSE06-D3(BJ)": -1.16, "rev-vdW-DF2": -0.97, "RPBE": -0.08, "ωB97M-V": -1.08}, {"member": "hydroxylated monoclinic HfO₂(-111), with 2.3 terminal OH and 2.3 bridging OH per nm²", "note": "Its own record lists a doubt. Its largest rise ends at a product far above its lowest.", "r²SCAN+rVV10": -2.29, "HSE06-D3(BJ)": -2.49, "rev-vdW-DF2": -1.91, "RPBE": -0.34, "ωB97M-V": -2.42}, {"member": "hydroxylated α-Al₂O₃(0001), with 15.3 bridging OH per nm²", "note": "Its own record lists a doubt.", "r²SCAN+rVV10": -0.84, "HSE06-D3(BJ)": -1.02, "rev-vdW-DF2": -0.75, "RPBE": 0.4, "ωB97M-V": -0.93}, {"member": "α-cristobalite SiO₂(101) with 4.9 single silanols per nm²", "note": "In RPBE another of its products lies lower.", "r²SCAN+rVV10": -1.06, "HSE06-D3(BJ)": -1.17, "rev-vdW-DF2": -0.97, "RPBE": -0.12, "ωB97M-V": -1.08}, {"member": "β-Si₃N₄(0001) with 6.0 NH₂ and 6.0 NH per nm²", "note": "Its own record lists a doubt. In RPBE another of its products lies lower.", "r²SCAN+rVV10": -0.24, "HSE06-D3(BJ)": -0.39, "rev-vdW-DF2": -0.17, "RPBE": 0.68, "ωB97M-V": -0.32}], "agreement": {"margin": 0.03, "all methods but RPBE": {"on_each_member's_sign": {"agree": 7, "disagree": 0}, "on_each_pair's_order": {"agree": 20, "disagree": 0, "too_close_to_tell": 1}}, "all methods": {"on_each_member's_sign": {"agree": 5, "disagree": 2}, "on_each_pair's_order": {"agree": 18, "disagree": 1, "too_close_to_tell": 2}}, "HSE06-D3(BJ) against r²SCAN+rVV10": {"on_each_member's_sign": {"agree": 7, "disagree": 0}, "on_each_pair's_order": {"agree": 20, "disagree": 0, "too_close_to_tell": 1}, "mean_difference": -0.171, "mean_absolute_difference_as_percent_of_the_mean_size": 16.4, "mean_absolute_difference_in_changes_between_members_as_percent_of_their_mean_size": 8.2}, "rev-vdW-DF2 against r²SCAN+rVV10": {"on_each_member's_sign": {"agree": 7, "disagree": 0}, "on_each_pair's_order": {"agree": 20, "disagree": 0, "too_close_to_tell": 1}, "mean_difference": 0.0986, "mean_absolute_difference_as_percent_of_the_mean_size": 13.6, "mean_absolute_difference_in_changes_between_members_as_percent_of_their_mean_size": 15.8}, "ωB97M-V against r²SCAN+rVV10": {"on_each_member's_sign": {"agree": 7, "disagree": 0}, "on_each_pair's_order": {"agree": 20, "disagree": 0, "too_close_to_tell": 1}, "mean_difference": -0.0657, "mean_absolute_difference_as_percent_of_the_mean_size": 6.3, "mean_absolute_difference_in_changes_between_members_as_percent_of_their_mean_size": 4.6}, "RPBE against r²SCAN+rVV10": {"on_each_member's_sign": {"agree": 5, "disagree": 2}, "on_each_pair's_order": {"agree": 18, "disagree": 1, "too_close_to_tell": 2}, "mean_difference": 1.09, "mean_absolute_difference_as_percent_of_the_mean_size": 104.4, "mean_absolute_difference_in_changes_between_members_as_percent_of_their_mean_size": 46.5}}}]}